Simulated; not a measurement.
{"formula": "Ca2Rh4ZnGe3", "space_group": "P-4m2", "property": "electric field gradients and quadrupole couplings", "method": {"name": "r²SCAN", "program": "dft", "known_error": "In our tests on 74 crystals, 83 quadrupole couplings of various elements lay typically 10% from the measured ones, and within 25% four times in five, though small ones can be far off."}, "notes": ["The gradients are for atoms at rest. Vzz is the tensor's principal value of largest size. A coupling is the size of eQVzz/h, for the isotope's tabulated quadrupole moment Q (Stone, IAEA, INDC(NDS)-0833, 2021). A site's number counts its element's sites in the structure's order."], "caution": "Some of these results are doubtful; see the notes after them.", "structure": {"cell": {"a": 4.19, "c": 10.082}, "sites": [["Ca", "2g", 0, 0.5, 0.2509], ["Rh", "1a", 0, 0, 0], ["Rh", "1b", 0.5, 0.5, 0], ["Rh", "2g", 0, 0.5, 0.632], ["Zn", "1c", 0.5, 0.5, 0.5], ["Ge", "1d", 0, 0, 0.5], ["Ge", "2g", 0, 0.5, 0.873]], "relaxed_in": "r²SCAN", "starting_structure": "a calculated one from the Alexandria database"}, "values": {"sites": {"Ca": {"Vzz_1e21_V_per_m2": 0.58, "asymmetry": 0.19, "isotope": "43Ca", "quadrupole_coupling_size_MHz": 0.57, "highest_NQR_line_MHz": 0.122}, "Rh1": {"Vzz_1e21_V_per_m2": 3.66, "asymmetry": 0.0}, "Rh2": {"Vzz_1e21_V_per_m2": 4.18, "asymmetry": 0.0}, "Rh3": {"Vzz_1e21_V_per_m2": -3.14, "asymmetry": 0.68}, "Zn": {"Vzz_1e21_V_per_m2": 1.03, "asymmetry": 0.0, "Vzz_axis": "along c", "isotope": "67Zn", "quadrupole_coupling_size_MHz": 3.03, "highest_NQR_line_MHz": 0.908}, "Ge1": {"Vzz_1e21_V_per_m2": -3.44, "asymmetry": 0.0, "isotope": "73Ge", "quadrupole_coupling_size_MHz": 16.3, "highest_NQR_line_MHz": 2.72}, "Ge2": {"Vzz_1e21_V_per_m2": -5.49, "asymmetry": 0.07, "isotope": "73Ge", "quadrupole_coupling_size_MHz": 26.0, "highest_NQR_line_MHz": 4.33}}}, "ground_state": {"method": "r²SCAN", "program": "dft", "energy_above_hull_meV_per_atom": 11, "magnetic_order": "none"}, "notes_on_the_results": {"notes": ["At Ca, Rh1, Rh2, Rh3, Ge1 and Ge2, a coarser mesh of k-points may change the gradient by up to a quarter, or by 0.04 × 10²¹ V/m² where it is small."]}, "run_times": {"this_property": ["r²SCAN single point with electric field gradients (10 atoms, 2,250 k-points): 32 s on 16 vCPUs (AMD EPYC).", "r²SCAN single point with electric field gradients (10 atoms, 1,024 k-points): 54 s on 4 vCPUs (AMD EPYC).", "Together these used 12 vCPU-minutes."]}}